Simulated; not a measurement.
{"formula": "LiYI3", "space_group": "P2_1/m", "property": "band gap", "method": {"name": "HSE06, without phonons or spin–orbit coupling, but for the values that name the coupling", "program": "dft", "known_error": "We have no test on such magnets, and in our tests on 44 magnetic insulators of 3d metals HSE06 missed the measured gap by 0.7 eV on average."}, "notes": ["Whether the gap is direct is judged in the zone of the magnetic cell, which is twice as large as the crystal's primitive cell and folds its bands.", "That is with the moments along c, and is only an estimate, since a magnet's band edges may be other states in the two methods.", "The remaining notes are on the crystal's structure and ground state.", "r²SCAN+rVV10 can choose the wrong magnetic order, or give one to a crystal that really has none."], "values": {"band_gap_eV": 0.89, "gap_type": "indirect", "least_direct_gap_eV": 0.92, "band_gap_with_spin_orbit_eV": 0.88, "sizes_of_the_largest_moments_within_atomic_spheres_μB": {"Y": 0.43}}, "structure": {"cell": {"a": 7.981, "b": 4.19, "c": 10.28, "beta": 92.85}, "sites": [["Li", "2e", 0.1124, 0.25, 0.3887], ["Y", "2e", 0.4293, 0.25, 0.8653], ["I", "2e", 0.1014, 0.25, 0.6639], ["I", "2e", 0.4453, 0.25, 0.3305], ["I", "2e", 0.7862, 0.25, -0.0068]], "relaxed_in": "r²SCAN+rVV10", "starting_structure": "a calculated one from the Alexandria database"}, "ground_state": {"method": "r²SCAN+rVV10", "program": "dft", "energy_above_hull_meV_per_atom": 50, "band_gap_eV": 0.54, "band_gap_with_spin_orbit_eV": 0.54, "magnetic_order": "antiferromagnetic"}, "notes_on_the_results": {"notes": ["The gap with spin–orbit coupling is HSE06's, less the 0.01 eV that the coupling takes from the gap in r²SCAN+rVV10 on this structure."]}, "run_times": {"this_property": ["HSE06 single point with band energies (20 atoms, 15 k-points, bands at 7 k-points, spin-polarised): 92 s on 32 vCPUs (Intel Xeon)."]}}